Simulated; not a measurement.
{"formula": "Sc2Pt7Al12", "space_group": "P-6", "property": "Bader charges", "method": {"name": "r²SCAN, with Bader's analysis of the density", "program": "our DFT code", "known_error": "In our tests on over 100 crystals, our DFT code's and VASP's mean charges of an element differed by 0.01 e in the median, and by about 0.3 e at most, in perchlorates, where our DFT code's match a calculation with all the electrons."}, "notes": ["Sites are numbered by element in the order of the structure's list, and are given only where an element's atoms differ by 0.05 e or more.", "A Bader charge is not an oxidation state: in a salt it's usually smaller, and in an alloy it also counts how the atoms share the space.", "Our own script averages the atoms' charges, and gives any maximum of the density on a bond between two like atoms of a non-metal or metalloid to those atoms.", "Electrons between the atoms, as in an electride, count as an atom's unless the density has a maximum there.", "The values leave out spin–orbit coupling."], "structure": {"cell": {"a": 10.547, "c": 3.553}, "sites": [["Sc", "1a", 0, 0, 0], ["Sc", "1d", "1/3", "2/3", 0.5], ["Pt", "1e", "2/3", "1/3", 0], ["Pt", "3j", 0.0774, 0.462, 0], ["Pt", "3k", 0.2459, 0.2048, 0.5], ["Al", "3j", 0.1116, 0.7172, 0], ["Al", "3j", 0.393, 0.1691, 0], ["Al", "3k", 0.0503, 0.2766, 0.5], ["Al", "3k", 0.5197, 0.417, 0.5]], "relaxed_in": "r²SCAN", "starting_structure": "a calculated one from the Alexandria database"}, "values": {"mean_charges_e": {"Sc": 1.69, "Pt": -3.78, "Al": 1.92}, "charges_of_unlike_sites_e": {"Pt1": -3.32, "Pt2": -3.68, "Pt3": -4.02, "Al1": 1.9, "Al2": 2.01, "Al3": 1.95, "Al4": 1.83}, "mean_basin_volumes_Å3": {"Sc": 11.7, "Pt": 34.1, "Al": 6.7}}, "ground_state": {"method": "r²SCAN", "program": "our DFT code", "energy_above_hull_meV_per_atom": 88, "magnetic_order": "none"}, "run_times": {"this_property": ["Our DFT code, r²SCAN single point with Bader charges (21 atoms, 350 k-points): 43 s on 16 vCPUs (Intel Xeon)."]}}